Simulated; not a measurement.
{"series": "Capture at the levels of As_C–Be_C in diamond", "what_changes": "the charge", "about": "These values are gathered from the members' own records, and the series may have further members that aren't given here. A pair of members is compared in the methods that have both. The methods disagree on it if two put it in opposite orders, each by more than any stated margin, and it's otherwise too close to tell if one is within that margin. Signs are counted likewise. A percentage is null where the mean size is within the margin. Agreement between methods doesn't show that they're right.", "quantities": [{"quantity": "the level above the valence band, in eV", "methods_and_checks": ["DFT, in supercells of 120 to 224 sites, with the screened hybrid HSE06, r²SCAN with 1/ε∞ of exact exchange (DD-r²SCAN), the middle-range hybrid HISS and plain r²SCAN. Each has its own band edges and its own curves, along the line between the two charges' minima. A small v is a vacancy. HSE06's levels passed their lab check, missing 55 measured ones, mostly in Si, Ge and GaN, by 0.13 eV on average (10% of the gap), while HISS's and r²SCAN's failed it. HSE06's differences within a host missed by 0.14 eV, nearly their own mean size, its only three in oxides were about 0.4 eV too shallow, and no gate oxide or silicon nitride was checked."], "members": [{"member": "(+1/0)", "HSE06": 1.61, "DD-r²SCAN": 1.65, "HISS": 1.82, "r²SCAN": 1.11}, {"member": "(0/-1)", "HSE06": 2.09, "DD-r²SCAN": 2.21, "HISS": 2.33, "r²SCAN": 1.68}], "agreement": {"margin": 0.03, "all methods": {"on_each_member's_sign": {"agree": 2, "disagree": 0}, "on_each_pair's_order": {"disagree": 0}}, "DD-r²SCAN against HSE06": {"on_each_member's_sign": {"agree": 2, "disagree": 0}, "on_each_pair's_order": {"disagree": 0}, "mean_difference": 0.08, "mean_absolute_difference_as_percent_of_the_mean_size": 4.3, "mean_absolute_difference_in_changes_between_members_as_percent_of_their_mean_size": 16.7}, "HISS against HSE06": {"on_each_member's_sign": {"agree": 2, "disagree": 0}, "on_each_pair's_order": {"disagree": 0}, "mean_difference": 0.225, "mean_absolute_difference_as_percent_of_the_mean_size": 12.2, "mean_absolute_difference_in_changes_between_members_as_percent_of_their_mean_size": 6.3}, "r²SCAN against HSE06": {"on_each_member's_sign": {"agree": 2, "disagree": 0}, "on_each_pair's_order": {"disagree": 0}, "mean_difference": -0.455, "mean_absolute_difference_as_percent_of_the_mean_size": 24.6, "mean_absolute_difference_in_changes_between_members_as_percent_of_their_mean_size": 18.8}}}, {"quantity": "the mean of the two charges' relaxation energies, in eV", "methods_and_checks": ["DFT, in supercells of 120 to 224 sites, with the screened hybrid HSE06, r²SCAN with 1/ε∞ of exact exchange (DD-r²SCAN), the middle-range hybrid HISS and plain r²SCAN. Each has its own band edges and its own curves, along the line between the two charges' minima. A small v is a vacancy. These missed their lab check: 20 in HSE06, mostly in GaN, were too large by 0.17 eV on average (53% of their mean), as an offset and not a factor, though changes within a host were good to 28%."], "members": [{"member": "(+1/0)", "HSE06": 0.71, "DD-r²SCAN": 0.7, "HISS": 0.78, "r²SCAN": 0.61}, {"member": "(0/-1)", "HSE06": 0.48, "DD-r²SCAN": 0.48, "HISS": 0.51, "r²SCAN": 0.44}], "agreement": {"margin": 0.03, "all methods": {"on_each_member's_sign": {"agree": 2, "disagree": 0}, "on_each_pair's_order": {"disagree": 0}}, "DD-r²SCAN against HSE06": {"on_each_member's_sign": {"agree": 2, "disagree": 0}, "on_each_pair's_order": {"disagree": 0}, "mean_difference": -0.005, "mean_absolute_difference_as_percent_of_the_mean_size": 0.8, "mean_absolute_difference_in_changes_between_members_as_percent_of_their_mean_size": 4.3}, "HISS against HSE06": {"on_each_member's_sign": {"agree": 2, "disagree": 0}, "on_each_pair's_order": {"disagree": 0}, "mean_difference": 0.05, "mean_absolute_difference_as_percent_of_the_mean_size": 8.4, "mean_absolute_difference_in_changes_between_members_as_percent_of_their_mean_size": 17.4}, "r²SCAN against HSE06": {"on_each_member's_sign": {"agree": 2, "disagree": 0}, "on_each_pair's_order": {"disagree": 0}, "mean_difference": -0.07, "mean_absolute_difference_as_percent_of_the_mean_size": 11.8, "mean_absolute_difference_in_changes_between_members_as_percent_of_their_mean_size": 26.1}}}, {"quantity": "the classical barrier to capturing a hole, in eV, where the level is in the gap and the curves give one under 2.5", "methods_and_checks": ["DFT, in supercells of 120 to 224 sites, with the screened hybrid HSE06, r²SCAN with 1/ε∞ of exact exchange (DD-r²SCAN), the middle-range hybrid HISS and plain r²SCAN. Each has its own band edges and its own curves, along the line between the two charges' minima. A small v is a vacancy. These missed their lab check: half of 16 in HSE06 were 0.12 to 2.3 eV where the measured activation energy is under 0.09, so a high one doesn't show that the real capture is slow."], "members": [{"member": "(+1/0)", "note": "DD-r²SCAN's and r²SCAN's rest on an extended curve."}, {"member": "(0/-1)", "note": "HSE06's and r²SCAN's rest on an extended curve."}]}]}